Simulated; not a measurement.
{"formula": "C20H20Cl14Hg3N4", "space_group": "P-1", "property": "relaxed structure and formation energy", "method": {"name": "r²SCAN+rVV10", "program": "dft", "known_error": "On molecular and organic crystals with hydrogen in our tests, none with a Hubbard U, it put 14 formation energies 0.1 eV per atom below their measured enthalpies, and made volumes 5% too small, on average. Its competing phases and elements may have used any of our builds. Put on one zero, their energies agreed within 0.13 meV per atom in nine of ten, but about one magnetic run in fifty ended in another state."}, "notes": ["The values with spin–orbit coupling rest on a further run, with no atom moved. All the others leave it out.", "The hull is built from a list of measured and predicted phases of these elements, in the same method. Most of those were relaxed by a learned potential and then loosely by DFT, which in a few left the potential's cell as it was.", "The formation energy leaves out zero-point energy, which matters with so much hydrogen, and in our tests those of compounds rich in N–H bonds lay 0.06 to 0.19 eV per atom below their measured enthalpies.", "The cohesive energy is relative to free atoms, and not to free molecules.", "An organic compound can lie far above the hull and still keep, since its bonds change only over high barriers.", "The groups are judged by their atoms' distances, and leave out bonds to metals.", "A label such as N1 counts that element's sites, in the structure's order.", "Our list of phases has no other structure of this formula, so none was compared.", "In a crystal of molecules, the gap in r²SCAN+rVV10 was typically 35 to 45% narrower than by G₀W₀ in our tests."], "values": {"formation_energy_eV_per_atom": -0.295, "energy_above_hull_meV_per_atom": 191, "cohesive_energy_eV_per_atom": 4.24, "band_gap_eV": 3.13, "gap_is_direct": false, "least_direct_gap_eV": 3.14, "density_g_per_cm3": 2.68, "volume_Å3_per_atom": 14.39, "magnetic_order": "none", "formation_energy_with_spin_orbit_eV_per_atom": -0.295, "band_gap_with_spin_orbit_eV": 3.1, "least_direct_gap_with_spin_orbit_eV": 3.11, "covalent_groups_of_non_metals_per_formula_unit": {"C5H5ClN": 4}, "dimensions_of_bonding": 0, "is_polar": false, "nearest_neighbours_Å": {"N–H": 1.03, "H–C": 1.08, "C–C": 1.37, "C–Cl": 1.71, "H–Cl": 1.98, "Hg–Cl": 2.33}, "neighbours": {"N1 and N2": "1 H at 1.03 to 1.05 Å and 2 C at 1.34 Å (C–N–C 123°)", "H1, H2, H3, H4, H5, H8, H9 and H10": "1 C at 1.08 Å", "H6": "1 N at 1.03 Å, facing 1 Cl at 2.37 Å (N–H···Cl 136°)", "H7": "1 N at 1.05 Å, facing 1 Cl at 1.98 Å (N–H···Cl 167°)", "Hg1": "6 Cl (2 at 2.33, 2 at 3.07 and 2 at 3.14 Å, the nearest two 180° apart)", "Hg2": "4 Cl (2 at 2.47, 1 at 2.51 and 1 at 2.60 Å) [HgCl₄ tetrahedron, angles 103 to 121°]", "C1, C2, C7 and C10": "1 H at 1.08 Å and 2 C at 1.37 to 1.40 Å (C–C–C 118°)", "C3 and C9": "2 C at 1.39 to 1.40 Å (121° apart) and 1 Cl at 1.71 Å", "C4, C5, C6 and C8": "1 H at 1.08 Å, 1 N at 1.34 Å and 1 C at 1.37 to 1.38 Å (N–C–C 119 to 120°)", "Cl1": "1 Hg at 2.33 Å", "Cl2": "2 Hg at 2.47 and 3.14 Å (101° apart)", "Cl3 and Cl7": "1 C at 1.71 Å", "Cl4": "1 H at 2.37 Å (bonded to another atom) and 1 Hg at 2.47 Å", "Cl5": "2 Hg at 2.51 and 3.07 Å (167° apart)", "Cl6": "1 H at 1.98 Å (bonded to another atom) and 1 Hg at 2.60 Å"}, "lowest_mixture_of_other_formulas": [{"formula": "C", "share_of_atoms": 0.328}, {"formula": "NH4(HCl)3Cl", "space_group": "R3c", "share_of_atoms": 0.262, "formation_energy_eV_per_atom": -0.674, "structure_is_by_analogy": true}, {"formula": "NH4Cl", "space_group": "P-43m", "share_of_atoms": 0.262, "formation_energy_eV_per_atom": -0.706, "structure_is_from": "the Materials Project"}, {"formula": "HgCl2", "space_group": "Pnma", "share_of_atoms": 0.147, "formation_energy_eV_per_atom": -0.845, "structure_is_from": "the Materials Project"}], "energy_above_that_mixture_meV_per_atom": 191}, "structure": {"cell": {"a": 7.095, "b": 9.921, "c": 13.014, "alpha": 86.95, "beta": 82.7, "gamma": 74.98}, "sites": [["N", "2i", 0.1968, 0.0564, 0.3947], ["N", "2i", 0.2811, 0.4947, 0.0741], ["H", "2i", 0.0057, 0.2707, 0.5909], ["H", "2i", 0.0706, 0.6781, 0.7344], ["H", "2i", 0.1597, 0.0819, 0.2392], ["H", "2i", 0.1759, 0.6809, 0.1519], ["H", "2i", 0.2309, 0.0363, 0.5512], ["H", "2i", 0.2248, 0.5394, 0.008], ["H", "2i", 0.2902, 0.9565, 0.3833], ["H", "2i", 0.3031, 0.5709, 0.3177], ["H", "2i", 0.3909, 0.3069, -0.0011], ["H", "2i", 0.4776, 0.8188, 0.8429], ["Hg", "1a", 0, 0, 0], ["Hg", "2i", 0.3529, 0.2185, 0.7885], ["C", "2i", 0.0066, 0.739, 0.6701], ["C", "2i", 0.0354, 0.2334, 0.5125], ["C", "2i", 0.0481, 0.6876, 0.57], ["C", "2i", 0.1185, 0.1304, 0.3142], ["C", "2i", 0.1596, 0.1039, 0.4917], ["C", "2i", 0.2517, 0.5717, 0.1592], ["C", "2i", 0.3196, 0.5099, 0.2491], ["C", "2i", 0.3751, 0.3586, 0.0717], ["C", "2i", 0.415, 0.3681, 0.2486], ["C", "2i", 0.4461, 0.2909, 0.1591], ["Cl", "2i", 0.0136, 0.7736, 0.954], ["Cl", "2i", 0.1429, 0.0603, 0.7676], ["Cl", "2i", 0.2045, 0.5263, 0.5492], ["Cl", "2i", 0.2078, 0.4627, 0.8409], ["Cl", "2i", 0.3761, 0.9028, 0.1063], ["Cl", "2i", 0.4624, 0.7651, 0.3957], ["Cl", "2i", 0.4919, 0.2882, 0.3611]], "relaxed_in": "r²SCAN+rVV10", "before_relaxation": {"source": "a measured one from the Crystallography Open Database", "space_group": "P-1", "cell": {"a": 7.282, "b": 9.907, "c": 13.226, "alpha": 87.34, "beta": 84.41, "gamma": 74.81}, "sites": [["N", "2i", 0.1891, 0.0582, 0.3942], ["N", "2i", 0.284, 0.477, 0.0724], ["H", "2i", 0.008, 0.265, 0.579], ["H", "2i", 0.077, 0.684, 0.721], ["H", "2i", 0.134, 0.097, 0.25], ["H", "2i", 0.187, 0.655, 0.149], ["H", "2i", 0.217, 0.047, 0.542], ["H", "2i", 0.237, 0.517, 0.01], ["H", "2i", 0.275, 0.969, 0.382], ["H", "2i", 0.3, 0.557, 0.303], ["H", "2i", 0.399, 0.288, 0.015], ["H", "2i", 0.489, 0.816, 0.832], ["Hg", "1a", 0, 0, 0], ["Hg", "2i", 0.3623, 0.2159, 0.783], ["C", "2i", 0.0169, 0.7382, 0.6669], ["C", "2i", 0.033, 0.2321, 0.5115], ["C", "2i", 0.0525, 0.6884, 0.5697], ["C", "2i", 0.1069, 0.1333, 0.3164], ["C", "2i", 0.1552, 0.1042, 0.4889], ["C", "2i", 0.253, 0.559, 0.1536], ["C", "2i", 0.3187, 0.5014, 0.2444], ["C", "2i", 0.3784, 0.3415, 0.0747], ["C", "2i", 0.4119, 0.3625, 0.2487], ["C", "2i", 0.4447, 0.2802, 0.1644], ["Cl", "2i", 0.0342, 0.7752, 0.9484], ["Cl", "2i", 0.13, 0.0786, 0.7677], ["Cl", "2i", 0.2083, 0.5276, 0.5467], ["Cl", "2i", 0.2166, 0.4569, 0.8406], ["Cl", "2i", 0.3768, 0.9105, 0.1127], ["Cl", "2i", 0.4657, 0.7693, 0.3931], ["Cl", "2i", 0.4862, 0.2874, 0.3634]]}}, "measured": ["Measured at 173 K: a = 7.282 Å, b = 9.907 Å, c = 13.226 Å, α = 87.34°, β = 84.41° and γ = 74.81° (Linden et al., Acta Crystallographica B, 1999; COD 2003135). The relaxed volume is 4.2% smaller. In the measured cell, the relaxed fractional coordinates put every atom but H within 0.19 Å of its measured place, and every H within 0.28 Å. A measured place of H is often rough, above all where it was found with X-rays, which hardly see H and put it too near the atom that it is bonded to."], "notes_on_the_results": {"notes": ["DFT reaches this structure both by itself and after a learned potential has taken the relaxation's first steps. No distortion of lower symmetry was looked for, except any that an order of spins or orbitals brings, so the crystal may be unstable against one.", "Through its 6 Cl, Hg1 shares corners with 4 Hg (Hg–Cl–Hg 101 to 167°). Through its 4 Cl, Hg2 shares corners with 2 Hg (Hg–Cl–Hg 101 to 167°). That count leaves out N and C.", "The strongest bonds, judged by their lengths, form separate C₅H₅NCl, HgCl₄ and HgCl₂ groups, and the shortest contact between those is H–Cl at 1.98 Å. Between atoms other than H it is N–Cl at 3.01 Å.", "The formation energy is relative to N₂ molecules, H₂ molecules, solid Hg, graphite and Cl₂ molecules.", "No moments survive from a start with parallel spins.", "The band gap is indirect, from a point near k = (0.1, 0.17, −0.25) to the zone-boundary point k = (0.5, 0.5, 0.5). The least direct gap lies at a point near k = (0.12, 0.17, 0.22). Here k is in the reciprocal axes of the conventional cell."]}, "run_times": {"relaxation_and_ground_state": ["The learned potential PET-MAD, first guess at the structure, which DFT may not use (61 atoms): 50 s on 4 vCPUs (AMD EPYC).", "r²SCAN+rVV10 single point, 3 runs (61 atoms): from 15 s (8 k-points) to 37 s (12 k-points, spin-polarised) on 16 vCPUs (Intel Xeon), summing to 80 s.", "r²SCAN+rVV10 relaxation, 3 runs (61 atoms): from 44 s (8 k-points, 10 steps) to 57 s (12 k-points, 14 steps) on 16 vCPUs (Intel Xeon), summing to 2.5 min.", "r²SCAN+rVV10 single point with band energies, 3 runs (61 atoms, 12 k-points): from 28 s (bands at 15 k-points) to 41 s (bands at 70 k-points) on 16 vCPUs (Intel Xeon), summing to 1.7 min.", "r²SCAN+rVV10+SOC single point with band energies (61 atoms, 8 k-points, bands at 15 k-points): 49 s on 16 vCPUs (Intel Xeon).", "Together these used 1.7 vCPU-hours."]}}